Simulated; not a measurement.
{"material": "amorphous SiO₂/largely crystalline HfO₂ with an oxide layer of 75% Sn and 25% Ge", "family": "dipole layers between amorphous silica and largely crystalline hafnia", "design": {"dopant": "Sn", "codopant": "Ge", "share": 25}, "added_cations_1e14_per_cm2": {"Ge": 1.81, "Sn": 5.44}, "method": "Learned potentials made this structure. NEP89 quenched the two films, and PET-MAD relaxed them, and then, with every mass set to 25 u, melted the middle of the stack at 5000 K, held it at 3200 K for 4.5 ps, cooled it to 1400 K in 9 ps and then to 100 K, and relaxed it. r²SCAN at 500 eV (PAW, Γ point, dipole correction) then relaxed it for up to 12 steps, towards 0.12 eV/Å. Atoms tagged 0 stayed where the potentials put them, and those tagged 2 moved as one body. The undoped stacks' and crystalline oxides' values were calculated beforehand in the DFT code, with the same PAW files. A threshold shift is the vacuum step of a blank, which is the same stack with a layer of HfO₂, less this stack's.", "check_against_measurements": "This method missed its check: for six elements, differences between mean shifts were 0.32 V off, where 0.25 was allowed and predicting no change gives 0.44. That supports a large change's direction, and not its size. The other quantities are unchecked. No measured shift was compared for Ge. No measured shift was compared for Sn.", "limits": "There is no silicon channel, gate metal or fixed charge, and the layer was put at the interface by hand. The potentials have no explicit long-range electrostatics. PET-MAD's energies favour large dipoles more than r²SCAN's do, so it probably exaggerates differences between layers. The slab's free faces can set its gap. The melt's height is fixed by an assumed volume for each oxide, which the added thickness mostly repeats.", "note": "This is one small glass. Its step scatters from glass to glass by 0.6 to 1.2 V, depending on the layer, so only the mean of many is a prediction. A state's shares are as the DFT code divides it among the atoms, and another division would give other shares.", "zero_of_the_shifts": "The blank only adds HfO₂ to HfO₂, which should shift nothing, yet its vacuum step lies 0.26 ± 0.05 V from that of the stack with no layer, for an unknown cause. So the zero of these shifts is unsure by about that much, and those from the blank were mostly more negative than the measured ones.", "threshold_shift_of_all_cells_V": {"mean": 0.03, "standard_error": 0.074, "cells": 123, "mean_from_the_stack_with_no_layer": 0.295}, "r2SCAN": {"vacuum_step_hafnia_less_silica_eV": -1.498, "slab_gap_eV": 3.234, "highest_filled_state_shares": {"O": 0.96, "Si": 0.02, "Hf": 0.02, "Sn": 0.01, "Ge": 0.0}, "lowest_empty_state_shares": {"O": 0.59, "Si": 0.03, "Hf": 0.07, "Sn": 0.3, "Ge": 0.01}, "threshold_shift_V": 0.529, "largest_force_left_eV_per_angstrom": 0.112, "dopants": {"Ge": {"effective_coordination_number": 3.83, "oxygen_bond_angstrom": 1.747, "share_of_its_oxygens_on_Si": 0.0, "share_of_its_oxygens_on_Hf": 0.88}, "Sn": {"effective_coordination_number": 4.72, "oxygen_bond_angstrom": 2.003, "share_of_its_oxygens_on_Si": 0.31, "share_of_its_oxygens_on_Hf": 0.73}}, "Si_O_Si_bridges": 43, "oxygens_on_one_Si": 10, "O_O_bonds": 0}, "structure_from_the_learned_potentials": {"cell_angstrom": [10.5, 10.5, 29.0], "elements": "O O O Si O O Si O O Si Si Si O O Si Si O Si O Si O Si Si Si O O Si O Si O O O Si Si O O Si O O Si O O Si O O O O O O O O O O Si O Si Si O O Si O O O O O O O O Si O O O O Hf Hf O O O O O O O O Hf Hf O O Hf O O O Hf O O O O Hf Hf O O O O Hf O Hf O O O Hf O Hf Hf O O O O O Hf Hf Hf O O O Hf Hf O O Hf O Hf O O O Hf O Hf O O O O Hf O Hf O O O Sn Ge O O O Sn O Sn Sn O O O O O Ge O Sn O Sn O O O", "tags": "011011110011110001000010000011011101011110111101000011001110011110001010212112212221211212111111112222111222212212111221122122111222221121122211111111111111111111111111", "positions_angstrom": [[9.99, 1.163, 5.241], [2.671, 9.234, 9.399], [1.144, 10.179, 15.379], [6.334, 0.602, 7.031], [10.232, 8.447, 9.247], [8.603, 7.644, 11.421], [6.483, 0.66, 12.666], [0.059, 9.478, 11.952], [8.33, 4.993, 7.733], [7.31, 4.896, 8.998], [0.768, 1.805, 8.98], [4.292, 8.79, 9.665], [6.612, 0.948, 11.057], [8.304, 4.003, 9.933], [10.016, 8.405, 7.622], [2.273, 7.023, 6.851], [2.165, 5.665, 5.953], [7.103, 7.403, 10.882], [5.89, 4.426, 8.317], [10.462, 2.546, 6.03], [2.137, 4.033, 8.022], [7.879, 7.685, 5.808], [3.032, 4.565, 12.059], [8.198, 4.75, 6.117], [9.816, 9.944, 7.121], [5.176, 10.099, 6.479], [4.969, 8.501, 6.701], [7.59, 0.715, 6.012], [3.486, 1.492, 12.519], [6.98, 6.27, 9.757], [8.616, 7.689, 7.245], [3.624, 3.053, 12.122], [9.905, 4.267, 10.233], [10.116, 9.664, 10.332], [2.608, 6.528, 8.376], [4.901, 0.899, 12.967], [9.007, 10.452, 5.796], [1.914, 4.656, 13.229], [2.544, 4.894, 10.541], [7.066, 10.315, 9.993], [2.717, 0.717, 11.314], [3.49, 7.952, 6.256], [4.673, 7.185, 12.458], [8.615, 10.191, 10.395], [0.439, 0.388, 9.69], [4.179, 9.92, 15.64], [8.546, 9.016, 5.044], [4.112, 5.677, 12.448], [6.987, 0.029, 8.396], [0.841, 7.789, 6.9], [8.214, 6.169, 5.274], [1.482, 3.083, 5.669], [4.614, 10.451, 9.713], [3.998, 8.329, 15.453], [6.249, 7.796, 5.963], [5.566, 3.624, 6.918], [1.887, 5.236, 9.108], [6.276, 7.027, 12.229], [0.291, 2.9, 10.074], [2.477, 4.132, 6.437], [10.492, 2.224, 7.613], [7.41, 1.603, 13.577], [6.474, 8.79, 10.261], [4.156, 7.962, 11.091], [4.351, 7.84, 13.915], [5.664, 2.043, 7.231], [4.088, 3.887, 6.29], [4.992, 8.235, 8.29], [2.989, 0.31, 9.757], [6.736, 4.058, 5.87], [0.26, 5.348, 9.315], [9.41, 3.754, 5.687], [3.549, 0.444, 21.942], [9.15, 0.078, 19.759], [2.136, 5.7, 22.427], [2.208, 4.142, 18.262], [7.669, 0.403, 18.325], [8.757, 2.202, 23.907], [8.759, 9.198, 23.908], [10.013, 5.895, 19.729], [1.021, 0.451, 22.142], [6.272, 3.952, 22.142], [0.699, 9.201, 23.954], [3.514, 4.06, 19.714], [10.053, 0.45, 23.534], [10.055, 1.991, 19.629], [4.562, 8.989, 19.273], [2.137, 9.2, 22.428], [5.257, 3.605, 18.919], [8.758, 5.702, 23.909], [9.604, 8.374, 16.653], [8.947, 4.072, 19.894], [6.942, 9.723, 16.157], [0.203, 6.105, 16.49], [8.827, 7.022, 14.324], [10.289, 1.98, 13.087], [3.277, 7.47, 19.825], [5.918, 6.17, 17.652], [8.8, 7.445, 21.95], [3.507, 9.198, 23.9], [8.801, 0.446, 21.951], [0.698, 2.201, 23.955], [8.777, 10.263, 16.294], [1.448, 2.285, 16.381], [1.149, 8.869, 17.079], [6.273, 0.453, 22.142], [3.547, 3.948, 21.944], [1.019, 3.95, 22.139], [4.8, 7.45, 23.529], [2.297, 5.686, 20.35], [7.389, 9.201, 22.435], [2.135, 2.201, 22.427], [7.647, 9.268, 20.424], [5.946, 2.201, 23.955], [7.57, 5.559, 20.23], [7.039, 7.784, 18.443], [7.542, 2.495, 20.159], [4.8, 0.449, 23.528], [10.053, 3.95, 23.533], [3.326, 0.262, 19.585], [2.787, 2.149, 20.163], [1.022, 7.45, 22.141], [6.274, 7.452, 22.144], [0.881, 5.567, 18.275], [4.8, 3.95, 23.528], [5.947, 5.7, 23.956], [4.617, 6.101, 19.211], [7.904, 2.944, 14.907], [5.007, 0.74, 18.372], [7.387, 2.202, 22.434], [3.505, 2.198, 23.898], [3.507, 5.702, 23.899], [0.7, 5.699, 23.954], [10.052, 7.45, 23.533], [9.343, 4.253, 14.667], [8.525, 7.476, 19.848], [3.549, 7.446, 21.942], [2.407, 10.428, 17.789], [1.825, 7.422, 18.392], [8.798, 3.949, 21.951], [7.388, 5.701, 22.436], [5.947, 9.203, 23.955], [2.84, 0.943, 15.877], [10.238, 0.093, 17.796], [9.04, 1.782, 16.201], [6.858, 9.606, 12.946], [8.511, 8.559, 13.164], [9.13, 6.696, 16.01], [2.492, 7.961, 15.888], [9.973, 8.792, 19.519], [2.39, 1.5, 8.814], [6.443, 2.096, 18.525], [9.302, 9.984, 14.303], [0.025, 2.161, 17.636], [5.934, 9.405, 17.832], [5.058, 7.766, 16.662], [6.272, 3.989, 14.415], [6.684, 2.911, 16.689], [4.727, 5.128, 16.476], [4.13, 2.391, 15.671], [5.238, 3.671, 15.752], [9.918, 4.76, 11.749], [0.153, 3.883, 13.309], [2.273, 9.253, 20.363], [0.555, 0.249, 13.527], [9.829, 4.008, 18.062], [2.442, 1.155, 13.75], [7.774, 5.891, 16.77]]}, "structure_after_r2SCAN": {"cell_angstrom": [10.5, 10.5, 29.0], "elements": "O O O Si O O Si O O Si Si Si O O Si Si O Si O Si O Si Si Si O O Si O Si O O O Si Si O O Si O O Si O O Si O O O O O O O O O O Si O Si Si O O Si O O O O O O O O Si O O O O Hf Hf O O O O O O O O Hf Hf O O Hf O O O Hf O O O O Hf Hf O O O O Hf O Hf O O O Hf O Hf Hf O O O O O Hf Hf Hf O O O Hf Hf O O Hf O Hf O O O Hf O Hf O O O O Hf O Hf O O O Sn Ge O O O Sn O Sn Sn O O O O O Ge O Sn O Sn O O O", "tags": "011011110011110001000010000011011101011110111101000011001110011110001010212112212221211212111111112222111222212212111221122122111222221121122211111111111111111111111111", "positions_angstrom": [[9.99, 1.163, 5.241], [2.625, 9.26, 9.305], [1.093, 10.334, 15.151], [6.334, 0.602, 7.031], [10.226, 8.459, 9.237], [8.607, 7.655, 11.364], [6.411, 0.693, 12.579], [0.14, 9.52, 11.862], [8.33, 4.993, 7.733], [7.31, 4.896, 8.998], [0.782, 1.844, 8.96], [4.23, 8.82, 9.598], [6.577, 0.981, 10.978], [8.322, 4.054, 9.969], [10.016, 8.405, 7.622], [2.273, 7.023, 6.851], [2.165, 5.665, 5.953], [7.104, 7.415, 10.827], [5.89, 4.426, 8.317], [10.462, 2.546, 6.03], [2.137, 4.033, 8.022], [7.879, 7.685, 5.808], [3.074, 4.588, 12.0], [8.198, 4.75, 6.117], [9.816, 9.944, 7.121], [5.176, 10.099, 6.479], [4.969, 8.501, 6.701], [7.59, 0.715, 6.012], [3.467, 1.557, 12.38], [6.96, 6.284, 9.713], [8.616, 7.689, 7.245], [3.709, 3.092, 11.95], [9.932, 4.303, 10.231], [10.139, 9.696, 10.285], [2.608, 6.528, 8.376], [4.83, 0.903, 12.88], [9.007, 10.452, 5.796], [2.04, 4.58, 13.252], [2.502, 4.931, 10.526], [7.094, 10.324, 9.978], [2.678, 0.768, 11.204], [3.49, 7.952, 6.256], [4.65, 7.241, 12.367], [8.64, 10.236, 10.42], [0.445, 0.416, 9.626], [4.083, 9.982, 15.624], [8.546, 9.016, 5.044], [4.123, 5.726, 12.371], [6.987, 0.029, 8.396], [0.841, 7.789, 6.9], [8.214, 6.169, 5.274], [1.482, 3.083, 5.669], [4.577, 10.466, 9.649], [3.832, 8.385, 15.288], [6.249, 7.796, 5.963], [5.566, 3.624, 6.918], [1.868, 5.247, 9.086], [6.253, 7.075, 12.167], [0.311, 2.927, 10.066], [2.477, 4.132, 6.437], [10.492, 2.224, 7.613], [7.34, 1.643, 13.47], [6.515, 8.812, 10.223], [4.129, 7.994, 11.001], [4.246, 7.966, 13.757], [5.664, 2.043, 7.231], [4.088, 3.887, 6.29], [4.992, 8.235, 8.29], [2.963, 0.334, 9.661], [6.736, 4.058, 5.87], [0.244, 5.366, 9.255], [9.41, 3.754, 5.687], [3.344, 0.668, 21.555], [8.954, 0.296, 19.403], [1.932, 5.924, 22.04], [2.183, 4.387, 17.852], [7.499, 0.61, 17.951], [8.552, 2.426, 23.519], [8.554, 9.422, 23.52], [9.814, 6.086, 19.417], [0.816, 0.675, 21.754], [6.068, 4.176, 21.755], [0.494, 9.426, 23.566], [3.415, 4.309, 19.341], [9.848, 0.674, 23.146], [9.862, 2.208, 19.291], [4.379, 9.228, 18.931], [1.932, 9.424, 22.04], [5.202, 3.917, 18.5], [8.553, 5.926, 23.522], [9.376, 8.58, 16.425], [8.764, 4.292, 19.505], [6.768, 9.874, 15.795], [0.127, 6.412, 16.276], [8.556, 7.109, 14.211], [10.183, 2.129, 13.038], [3.125, 7.714, 19.477], [5.836, 6.198, 17.539], [8.596, 7.669, 21.562], [3.302, 9.422, 23.513], [8.596, 0.67, 21.563], [0.494, 2.426, 23.567], [8.568, 10.472, 16.021], [1.335, 2.48, 16.026], [0.94, 9.044, 16.814], [6.068, 0.677, 21.754], [3.343, 4.172, 21.556], [0.815, 4.174, 21.752], [4.596, 7.674, 23.141], [2.08, 5.882, 19.954], [7.184, 9.426, 22.047], [1.93, 2.426, 22.039], [7.466, 9.48, 20.045], [5.742, 2.425, 23.568], [7.333, 5.771, 19.779], [6.796, 7.99, 18.105], [7.343, 2.685, 19.798], [4.595, 0.674, 23.14], [9.848, 4.174, 23.146], [3.171, 0.496, 19.271], [2.644, 2.4, 19.789], [0.817, 7.674, 21.753], [6.069, 7.676, 21.756], [0.793, 5.754, 18.04], [4.596, 4.174, 23.14], [5.742, 5.924, 23.568], [4.446, 6.274, 19.012], [7.844, 3.145, 14.611], [4.805, 0.983, 18.01], [7.182, 2.426, 22.046], [3.301, 2.423, 23.51], [3.303, 5.926, 23.511], [0.496, 5.924, 23.566], [9.848, 7.674, 23.145], [9.322, 4.461, 14.559], [8.336, 7.7, 19.451], [3.345, 7.67, 21.555], [2.19, 10.657, 17.527], [1.683, 7.64, 18.094], [8.593, 4.173, 21.563], [7.183, 5.925, 22.048], [5.742, 9.427, 23.567], [2.758, 1.122, 15.685], [10.081, 0.3, 17.482], [8.926, 1.982, 15.923], [6.758, 9.641, 12.855], [8.428, 8.646, 13.044], [8.994, 6.847, 15.864], [2.294, 8.101, 15.618], [9.798, 9.005, 19.164], [2.391, 1.532, 8.726], [6.281, 2.285, 18.146], [9.234, 10.117, 14.084], [-0.08, 2.342, 17.311], [5.627, 9.548, 17.359], [4.87, 7.791, 16.46], [6.194, 4.128, 14.054], [6.611, 3.116, 16.348], [4.718, 5.331, 16.141], [4.077, 2.547, 15.41], [5.162, 3.862, 15.411], [10.046, 4.842, 11.727], [0.219, 3.989, 13.332], [2.093, 9.479, 20.004], [0.487, 0.385, 13.338], [9.826, 4.204, 17.756], [2.372, 1.305, 13.58], [7.754, 5.98, 16.74]]}, "run_times": ["melt and quench of 2 cells with the learned potential PET-MAD, 64 runs (168 atoms): 3,478 to 8,667 s each on 4 vCPUs (AMD EPYC).", "r²SCAN relaxation, 128 runs (168 atoms): 98 to 833 s each on 16 vCPUs (AMD EPYC, Intel Xeon).", "HSE06 single point, 4 runs (168 atoms): 520 to 907 s each on 16 vCPUs (AMD EPYC, Intel Xeon)."]}